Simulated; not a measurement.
{"formula": "BiCuO(AsO4)", "space_group": "P-1", "property": "relaxed structure and formation energy", "method": {"name": "r²SCAN+U (U = 3 eV on Cu)", "program": "dft", "known_error": "On oxides, oxysalts and halides of mono- and divalent Cu in our tests, each left out of the fit of its elements' energies, it missed measured formation enthalpies by 0.02 eV per atom on average. Its competing phases and elements may have used any of our builds. Put on one zero, their energies agreed within 0.13 meV per atom in nine of ten, but about one magnetic run in fifty ended in another state."}, "notes": ["The values with spin–orbit coupling rest on a further run, with no atom moved and the spins started along c. All the others leave it out. In our tests on four compounds of Pb, formation energies lay 0.12 eV per atom below measured enthalpies on average without the coupling, and 0.03 below with it.", "The hull is built from a list of measured and predicted phases of these elements, in the same method. Most of those were relaxed by a learned potential and then loosely by DFT, which in a few left the potential's cell as it was.", "The energies of the metals with a U, and of O₂, F₂ and Cl₂, each have a shift that is fitted to measured formation enthalpies.", "A label such as O1 counts that element's sites, in the structure's order.", "Our list of phases has no other structure of this formula, so none was compared.", "In our tests on ten oxides and oxychlorides of divalent Cu, the gap in r²SCAN with a U missed measured ones by 0.4 eV on average, and was from 1.0 too narrow to 0.4 too wide.", "r²SCAN+U can choose the wrong magnetic order, or give one to a crystal that really has none.", "Where Cu is beyond divalent, the gap and the moments can be false: r²SCAN with a U gave both to LaCuO₃, whose films are paramagnetic metals (Wang et al., arXiv:2504.07369, 2025)."], "caution": "Some of these results are doubtful; see the notes after them.", "structure": {"cell": {"a": 5.152, "b": 6.83, "c": 7.315, "alpha": 112.89, "beta": 98.22, "gamma": 105.72}, "sites": [["Bi", "2i", 0.0992, 0.0312, 0.2614], ["Cu", "2i", 0.3337, 0.7443, 0.8789], ["As", "2i", 0.3447, 0.6072, 0.3072], ["O", "2i", 0.0782, 0.3722, 0.2694], ["O", "2i", 0.2286, 0.7216, 0.1599], ["O", "2i", 0.2744, 0.0419, 0.0171], ["O", "2i", 0.3697, 0.4479, 0.7483], ["O", "2i", 0.438, 0.7953, 0.5616]], "relaxed_in": "r²SCAN+U (U = 3 eV on Cu)", "before_relaxation": {"source": "a calculated one from the Open Quantum Materials Database", "space_group": "P-1", "cell": {"a": 5.098, "b": 6.804, "c": 6.976, "alpha": 112.24, "beta": 95.82, "gamma": 107.46}, "sites": [["Bi", "2i", 0.0833, 0.0227, 0.2657], ["Cu", "2i", 0.3268, 0.7314, 0.8617], ["As", "2i", 0.3415, 0.6159, 0.3127], ["O", "2i", 0.0756, 0.3689, 0.2788], ["O", "2i", 0.2125, 0.7161, 0.1482], ["O", "2i", 0.2848, 0.053, 0.0107], ["O", "2i", 0.3532, 0.4258, 0.7391], ["O", "2i", 0.4252, 0.8131, 0.5748]]}}, "values": {"formation_energy_eV_per_atom": -1.328, "energy_above_hull_meV_per_atom": 22, "band_gap_eV": 2.37, "gap_is_direct": false, "least_direct_gap_eV": 2.42, "density_g_per_cm3": 6.48, "volume_Å3_per_atom": 13.69, "magnetic_order": "antiferromagnetic", "kind_of_order_is_decided_in_this_method": true, "net_moment_μB_per_formula_unit": 0.0, "formation_energy_with_spin_orbit_eV_per_atom": -1.27, "band_gap_with_spin_orbit_eV": 2.33, "dimensions_of_bonding": 3, "is_polar": false, "nearest_neighbours_Å": {"As–O": 1.68, "Cu–O": 1.95, "Bi–O": 2.13}, "neighbours": {"Bi": "5 O at 2.13 to 2.38 Å", "Cu": "6 O (5 at 1.95 to 2.25 and 1 at 2.58 Å) [CuO₆ octahedron, uneven bonds, angles 76 to 105°]", "As": "4 O (1 at 1.68, 1 at 1.69 and 2 at 1.70 Å) [AsO₄ tetrahedron]", "O1 and O2": "1 As at 1.69 to 1.70 Å, 1 Cu at 2.02 to 2.25 Å and 1 Bi at 2.27 to 2.34 Å", "O3": "2 Cu at 1.97 and 2.02 Å and 2 Bi at 2.13 and 2.38 Å", "O4": "1 As at 1.68 Å and 1 Cu at 1.95 Å (As–O–Cu 128°)", "O5": "1 As at 1.70 Å, 1 Bi at 2.27 Å (As–O–Bi 119°) and 1 Cu at 2.58 Å"}, "shortest_distances_of_other_pairs_Å": {"Cu–Cu": 3.06, "Bi–Cu": 3.29, "Bi–Bi": 3.64}, "lowest_mixture_of_other_formulas": [{"formula": "BiAsO4", "space_group": "I4_1/a", "share_of_atoms": 0.75, "formation_energy_eV_per_atom": -1.529, "structure_is_from": "the Materials Project"}, {"formula": "CuO", "space_group": "C2/c", "share_of_atoms": 0.25, "formation_energy_eV_per_atom": -0.813, "structure_is_from": "the Materials Project"}], "energy_above_that_mixture_meV_per_atom": 22}, "notes_on_the_results": {"notes": ["DFT reaches this structure both by itself and after a learned potential has taken the relaxation's first steps. No distortion of lower symmetry was looked for, except any that an order of spins or orbitals brings, so the crystal may be unstable against one.", "Through its 5 O, Bi shares edges with 1 Bi and 3 Cu, and corners with 1 Cu and 3 As. Through its 6 O, Cu shares edges with 3 Bi and 1 Cu, and corners with 1 Bi and 4 As. Through its 4 O, As shares corners with 3 Bi and 4 Cu.", "The formation energy is relative to rhombohedral Bi, Cu's fitted energy, black As (not its usual form) and O₂'s fitted energy.", "Occupations of the d shells' natural orbitals, out of 1 for each spin, with U = 3 eV on Cu: Cu, majority 1.00 × 3, 0.99 × 2 and minority 1.00 × 3, 0.99, 0.30.", "The electrons with a U may settle in several states, and this is the lowest that a search found in this cell.", "The band gap is indirect, from the zone-boundary point k = (0.5, 0, 0) to the zone-boundary point k = (0.5, −0.5, 0). The least direct gap lies at the zone-boundary point k = (0.5, 0, 0). Here k is in the reciprocal axes of the conventional cell."]}, "run_times": {"relaxation_and_ground_state": ["The learned potential PET-MAD, first guess at the structure, which DFT may not use (16 atoms): 13 s on 4 vCPUs (Intel Xeon).", "r²SCAN+U single point, 25 runs (spin-polarised): from 9 s (16 atoms, 48 k-points, light settings) to 45 s (16 atoms, 175 k-points) on 16 vCPUs (AMD EPYC), summing to 6.5 min.", "r²SCAN+U single point, 3 runs (16 atoms, light settings): from 12 s (48 k-points) to 31 s (36 k-points, spin-polarised) on 4 vCPUs (AMD EPYC), summing to 70 s.", "r²SCAN+U search for the lowest filling of the orbitals, 3 runs (16 atoms, 12 k-points, spin-polarised, light settings): 22 to 46 s each on 4 vCPUs (AMD EPYC), summing to 1.9 min.", "r²SCAN+U relaxation, 3 runs (16 atoms, spin-polarised): from 25 s (36 k-points, 9 steps) to 30 s (60 k-points, 9 steps) on 16 vCPUs (AMD EPYC), summing to 83 s.", "r²SCAN+U single point with band energies, 4 runs (16 atoms, spin-polarised): from 14 s (36 k-points, bands at 13 k-points) to 56 s (175 k-points, bands at 156 k-points) on 16 vCPUs (AMD EPYC), summing to 2.6 min.", "r²SCAN+U+SOC single point with band energies (16 atoms, 36 k-points, bands at 13 k-points): 43 s on 16 vCPUs (AMD EPYC).", "Together these used 3.2 vCPU-hours."]}}